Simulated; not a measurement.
{"material": "amorphous Ge₄₄Se₅₆", "family": "infrared chalcogenide glasses", "design": {"base": "Se", "second": "Ge", "second_percent": 44, "third": null, "third_percent": 0, "fourth": null, "fourth_percent": 0}, "nominal_atomic_percent": {"Ge": 44.0, "Se": 56.0}, "method": "One cell of this glass, which learned potentials quenched from the melt and DFT then relaxed. One cell's values scatter about the glass's. The melts were cooled under a load, which was chosen to bring six trial glasses near their measured densities. So fast a quench leaves more disorder than a real glass has, and the composition may really crystallise or unmix. VASP then calculated the cells in r²SCAN+rVV10 at one k-point, without spin. A cell counts as relaxed if no force is over 0.15 eV/Å. A learned potential proposes how the ions follow a strain or a field, and directions in which it slides are pinned. That can leave one cell's modulus a fifth too high. The moduli are Voigt's averages, an upper bound. Neighbours are counted within 0.4 Å of the sum of their covalent radii but not across four-membered rings, and their means are over the atoms. The mean bond length averages each kind of bond's median. The formation energy is from the elements' crystals and molecules, whose runs had their own cutoff and k-meshes, with no correction. The electrons' responses are plain r²SCAN's. The spectrum is of independent electrons on a finer mesh, with the empty bands raised by HSE06's shift. Tauc's line is fitted where α is 100,000 to 400,000 per cm. The index is at 1550 nm, from that spectrum alone. The index leaves out the defects' absorption, below the Tauc gap or under 0.25 eV in r²SCAN. A nearly gapless cell's index can be a fifth from the others'.", "check_against_measurements": {"summary": "Against measurements on chalcogenide films and glasses, this method's mean error, and its root-mean-square error in a change, were: density 3% low and 4% (32 cases, and 1 with no value); Young's modulus 14% low and 20% (32 cases); index 7% high and 11% (18 cases); dielectric constant κ 4% high and 24% (8 cases, and 2 with no value); Tauc gap 22% low and 29% (27 cases). Over amorphous materials of all sorts, they were 1% high and 2% for 50 bond lengths, and 1% high and 13% for 53 coordination numbers. Between like materials the Tauc gap did no better than predicting no change. There were too few cases to judge dielectric constant κ. No formation energy or thermal conductivity was compared.", "properties": {"density": {"bar": "met", "least_change_taken_as_resolved": "10%"}, "Young's modulus": {"bar": "missed, with an error in a change of 20%, against a bar of 13% and 44% for predicting no change", "least_change_taken_as_resolved": "22%"}, "refractive index": {"bar": "missed, with an error in a change of 11%, against a bar of 3.5% and 22% for predicting no change", "least_change_taken_as_resolved": "13%"}, "mean bond length": {"bar": "missed, with an error in a change of 2.7% among films, against a bar of 2% and 22% for predicting no change", "least_change_taken_as_resolved": "4%"}, "mean coordination number": {"bar": "missed, with an error in a change of 13% (15% among films), against a bar of 10% and 69% for predicting no change", "least_change_taken_as_resolved": "17%"}}, "failed": {"Tauc gap, between like materials": "an error in a change of 29%, against a bar of 9% and 24% for predicting no change"}}, "atoms_in_the_cell": {"Ge": 44, "Se": 56}, "density_g_per_cm3": 4.675, "youngs_modulus_gpa": 25.428, "mean_coordination": 2.88, "mean_bond_length_angstrom": 2.484, "formation_energy_ev_per_atom": -0.155, "static_dielectric_constant": 16.614, "refractive_index": 3.1, "tauc_gap_ev": 1.188, "bulk_modulus_gpa": 19.868, "shear_modulus_gpa": 9.881, "electronic_dielectric_constant": 8.998, "hse06_gap_between_levels_at_gamma_ev": 1.053, "failures": [], "structure_from_the_learned_potential": {"cubic_cell_side_angstrom": 13.972, "positions_angstrom": {"Ge": [[4.59, 6.606, 5.607], [11.749, 5.561, 4.742], [0.1, 5.158, 8.821], [8.263, 3.919, 1.713], [1.773, 0.34, 7.721], [13.657, 11.014, 8.735], [0.488, 2.139, 11.613], [8.726, 7.766, 2.214], [10.928, 12.397, 2.73], [10.383, 11.618, 13.155], [2.846, 3.621, 1.231], [1.611, 6.936, 11.303], [0.313, 3.879, 0.862], [1.222, 8.894, 8.413], [5.613, 8.96, 3.83], [7.916, 4.494, 9.75], [7.901, 3.245, 6.59], [0.165, 0.527, 9.68], [9.373, 1.002, 0.114], [5.351, 5.827, 1.914], [4.914, 2.874, 9.25], [2.915, 13.909, 13.051], [5.123, 4.471, 4.206], [7.532, 0.235, 9.399], [13.08, 8.478, 6.239], [11.59, 1.692, 3.067], [8.153, 11.957, 10.588], [5.701, 2.358, 0.355], [2.94, 11.898, 1.29], [8.528, 7.272, 11.962], [1.485, 1.921, 3.915], [0.195, 7.428, 3.117], [10.925, 9.091, 3.625], [4.84, 0.3, 6.996], [6.778, 11.092, 7.071], [6.56, 8.306, 9.433], [11.89, 13.108, 5.975], [2.238, 4.694, 7.318], [2.038, 8.005, 1.212], [12.291, 2.471, 7.094], [4.358, 12.145, 4.553], [1.639, 10.776, 12.183], [10.083, 10.458, 9.943], [12.73, 5.756, 13.889]], "Se": [[9.06, 13.764, 2.201], [0.172, 6.349, 5.354], [3.158, 12.503, 11.21], [2.797, 2.214, 12.389], [10.134, 11.352, 4.688], [2.321, 11.533, 3.528], [5.331, 0.697, 10.161], [6.666, 7.93, 5.656], [10.713, 7.719, 5.744], [13.571, 7.399, 9.701], [8.023, 11.371, 12.905], [10.255, 3.207, 0.629], [13.499, 3.37, 3.175], [6.903, 2.178, 2.525], [4.645, 0.474, 4.515], [10.926, 13.875, 12.618], [2.673, 4.2, 3.772], [6.236, 10.885, 9.62], [0.365, 12.332, 6.788], [3.697, 6.673, 7.825], [6.213, 8.108, 1.621], [10.694, 1.947, 5.46], [6.244, 11.21, 3.457], [13.477, 12.463, 10.69], [13.571, 4.277, 11.075], [13.325, 1.943, 13.729], [11.527, 10.803, 1.105], [9.369, 5.08, 11.492], [3.397, 8.307, 4.258], [11.915, 0.972, 8.869], [7.448, 1.313, 12.816], [5.402, 2.967, 6.939], [9.764, 7.747, 13.912], [7.444, 13.599, 7.068], [3.4, 5.962, 0.423], [2.687, 9.123, 10.525], [6.263, 7.805, 11.875], [0.628, 2.126, 6.37], [11.32, 10.771, 7.952], [11.53, 10.077, 11.764], [4.649, 13.485, 0.684], [1.091, 13.101, 0.395], [2.608, 3.112, 9.246], [11.922, 4.722, 7.725], [0.285, 7.753, 13.373], [8.743, 2.349, 8.945], [12.922, 13.459, 3.554], [8.596, 5.528, 3.375], [8.139, 5.513, 7.653], [13.442, 9.63, 3.984], [12.002, 6.65, 2.268], [9.176, 8.23, 9.731], [6.729, 4.871, 0.121], [5.729, 4.587, 10.612], [4.291, 11.381, 6.79], [3.487, 9.98, 0.006]]}}, "structure_relaxed_by_dft": {"cubic_cell_side_angstrom": 13.935, "positions_angstrom": {"Ge": [[4.7, 6.523, 5.564], [11.674, 5.513, 5.044], [0.069, 5.097, 8.8], [8.236, 3.852, 1.72], [1.736, 0.176, 7.687], [13.458, 10.941, 8.74], [0.478, 2.141, 11.628], [8.801, 7.609, 2.253], [11.006, 12.397, 2.678], [10.393, 11.576, 13.12], [2.882, 3.681, 1.299], [1.593, 6.919, 11.312], [0.35, 4.015, 0.876], [1.125, 8.915, 8.36], [5.707, 8.914, 3.814], [7.958, 4.48, 9.558], [7.851, 2.943, 6.506], [0.199, 0.502, 9.682], [9.485, 1.035, 0.071], [5.351, 5.825, 1.907], [4.829, 2.947, 9.196], [2.843, 0.002, 13.06], [5.174, 4.384, 4.189], [7.468, 0.242, 9.449], [13.08, 8.519, 6.263], [11.68, 1.719, 2.917], [8.052, 11.959, 10.632], [5.778, 2.386, 0.102], [2.973, 11.831, 1.257], [8.431, 7.299, 11.89], [1.513, 2.007, 3.817], [0.202, 7.309, 3.098], [10.937, 9.001, 3.664], [4.696, 0.184, 7.106], [6.717, 10.973, 7.227], [6.193, 8.378, 9.568], [11.922, 13.153, 5.826], [2.186, 4.656, 7.264], [2.113, 8.126, 1.249], [12.271, 2.411, 6.974], [4.334, 12.012, 4.583], [1.674, 10.777, 12.145], [9.903, 10.45, 9.897], [12.632, 5.831, 13.869]], "Se": [[9.144, 13.799, 2.172], [0.137, 6.362, 5.439], [3.084, 12.61, 11.15], [2.779, 2.286, 12.424], [10.227, 11.438, 4.697], [2.342, 11.36, 3.482], [5.318, 0.85, 10.26], [6.764, 7.893, 5.651], [10.691, 7.74, 5.887], [13.505, 7.337, 9.653], [8.003, 11.426, 12.959], [10.288, 3.263, 0.651], [13.491, 3.487, 3.2], [6.859, 2.046, 2.343], [4.518, 0.401, 4.626], [11.058, 13.809, 12.594], [2.682, 4.308, 3.858], [6.045, 10.973, 9.758], [0.418, 12.143, 6.8], [3.68, 6.642, 7.722], [6.345, 8.09, 1.604], [10.66, 1.97, 5.282], [6.294, 11.196, 3.52], [13.418, 12.393, 10.671], [13.391, 4.203, 11.025], [13.331, 1.989, 13.772], [11.575, 10.748, 1.07], [9.366, 5.161, 11.315], [3.5, 8.179, 4.161], [11.92, 0.974, 8.809], [7.614, 1.331, 12.663], [5.263, 2.826, 6.882], [9.722, 7.661, 13.848], [7.389, 13.483, 7.154], [3.397, 6.031, 0.432], [2.692, 9.082, 10.447], [6.158, 7.853, 12.007], [0.657, 1.994, 6.305], [11.101, 10.893, 7.938], [11.377, 9.961, 11.668], [4.578, 13.537, 0.75], [1.048, 12.998, 0.406], [2.551, 3.311, 9.363], [11.819, 4.657, 7.668], [0.286, 7.803, 13.348], [8.761, 2.255, 8.912], [13.027, 13.429, 3.481], [8.508, 5.377, 3.468], [8.192, 5.287, 7.352], [13.463, 9.575, 3.981], [11.891, 6.687, 2.256], [8.88, 8.269, 9.602], [6.769, 4.87, 0.098], [5.776, 4.713, 10.41], [4.215, 11.21, 6.81], [3.612, 9.997, 13.808]]}}, "run_times": ["melt and quench on a learned NEP in LAMMPS, and an anneal on PET-MAD-S 1.6, 6 runs (100 atoms): 723 to 1,231 s each on 4 vCPUs (AMD EPYC, Intel Xeon).", "r²SCAN+rVV10 relaxation in VASP, 6 runs (100 atoms): 414 to 1,139 s each on 16 vCPUs (AMD EPYC, Intel Xeon).", "r²SCAN response to a field in VASP, 4 runs (100 atoms): 1,394 to 2,604 s each on 16 vCPUs (AMD EPYC, Intel Xeon).", "r²SCAN+rVV10 force constants in VASP, 4 runs (100 atoms): 352 to 466 s each on 16 vCPUs (Intel Xeon).", "r²SCAN+rVV10 elastic constants in VASP, 6 runs (100 atoms): 584 to 890 s each on 16 vCPUs (AMD EPYC, Intel Xeon).", "HSE06 levels in VASP, 4 runs (100 atoms): 144 to 190 s each on 16 vCPUs (AMD EPYC, Intel Xeon).", "r²SCAN optical spectrum in VASP, 4 runs (100 atoms): 378 to 600 s each on 16 vCPUs (AMD EPYC, Intel Xeon)."]}